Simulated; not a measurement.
{"material": "amorphous SiO₂/largely crystalline HfO₂ with an oxide layer of 75% Ba and 25% Ag", "family": "dipole layers between amorphous silica and largely crystalline hafnia", "design": {"dopant": "Ba", "codopant": "Ag", "share": 25}, "added_cations_1e14_per_cm2": {"Ag": 1.81, "Ba": 5.44}, "method": "Learned potentials made this structure. NEP89 quenched the two films, and PET-MAD relaxed them, and then, with every mass set to 25 u, melted the middle of the stack at 5000 K, held it at 3200 K for 4.5 ps, cooled it to 1400 K in 9 ps and then to 100 K, and relaxed it. r²SCAN at 500 eV (PAW, Γ point, dipole correction) then relaxed it for up to 12 steps, towards 0.12 eV/Å. Atoms tagged 0 stayed where the potentials put them, and those tagged 2 moved as one body. The undoped stacks' and crystalline oxides' values were calculated beforehand in the DFT code, with the same PAW files. A threshold shift is the vacuum step of a blank, which is the same stack with a layer of HfO₂, less this stack's.", "check_against_measurements": "This method missed its check: for six elements, differences between mean shifts were 0.32 V off, where 0.25 was allowed and predicting no change gives 0.44. That supports a large change's direction, and not its size. The other quantities are unchecked. No measured shift was compared for Ag. No measured shift was compared for Ba.", "limits": "There is no silicon channel, gate metal or fixed charge, and the layer was put at the interface by hand. The potentials have no explicit long-range electrostatics. PET-MAD's energies favour large dipoles more than r²SCAN's do, so it probably exaggerates differences between layers. The slab's free faces can set its gap. The melt's height is fixed by an assumed volume for each oxide, which the added thickness mostly repeats.", "note": "This is one small glass. Its step scatters from glass to glass by 0.6 to 1.2 V, depending on the layer, so only the mean of many is a prediction. A state's shares are as the DFT code divides it among the atoms, and another division would give other shares.", "zero_of_the_shifts": "The blank only adds HfO₂ to HfO₂, which should shift nothing, yet its vacuum step lies 0.26 ± 0.05 V from that of the stack with no layer, for an unknown cause. So the zero of these shifts is unsure by about that much, and those from the blank were mostly more negative than the measured ones.", "threshold_shift_of_all_cells_V": {"mean": -1.365, "standard_error": 0.095, "cells": 126, "mean_from_the_stack_with_no_layer": -1.102}, "r2SCAN": {"vacuum_step_hafnia_less_silica_eV": -0.242, "slab_gap_eV": 3.46, "highest_filled_state_shares": {"Si": 0.0, "O": 0.73, "Hf": 0.0, "Ba": 0.07, "Ag": 0.2}, "lowest_empty_state_shares": {"Si": 0.06, "O": 0.56, "Hf": 0.08, "Ba": 0.09, "Ag": 0.21}, "threshold_shift_V": -0.609, "largest_force_left_eV_per_angstrom": 0.105, "dopants": {"Ag": {"effective_coordination_number": 2.07, "oxygen_bond_angstrom": 2.095, "share_of_its_oxygens_on_Si": 0.25, "share_of_its_oxygens_on_Hf": 0.5}, "Ba": {"effective_coordination_number": 5.19, "oxygen_bond_angstrom": 2.706, "share_of_its_oxygens_on_Si": 0.41, "share_of_its_oxygens_on_Hf": 0.55}}, "Si_O_Si_bridges": 45, "oxygens_on_one_Si": 6, "O_O_bonds": 0}, "structure_from_the_learned_potentials": {"cell_angstrom": [10.5, 10.5, 30.0], "elements": "Si O Si O O O O O O Si O O O O Si Si O Si O Si O O O O Si O Si Si O O Si O O Si Si Si O O O Si O Si O O O Si Si Si Si O O O O O O O O O O O Si Si O O Si O O Si O O O O O O O Hf Hf O O Hf O O O Hf O O Hf O Hf O O Hf O Hf O O Hf Hf O O Hf O O Hf O O O O Hf Hf Hf O O O O O Hf O Hf O O O O O O O O Hf Hf O O O Hf Hf Hf O O O O O O Hf Hf O Ba Ba O O O O Ba Ag O O Ba O Ag Ba Ba", "tags": "000101000011010100011110011110011111011001010010000110010001110111100011112121111121212121212111112212112121222211122122222112111221221212221222111111111111111", "positions_angstrom": [[9.522, 5.212, 6.718], [1.116, 10.161, 7.929], [8.882, 2.516, 6.711], [0.713, 10.265, 11.988], [2.77, 6.05, 5.886], [8.566, 5.74, 12.63], [8.828, 3.955, 5.934], [6.67, 3.954, 9.284], [2.35, 8.626, 6.004], [1.227, 9.735, 6.339], [1.238, 8.153, 13.285], [0.088, 8.036, 15.654], [7.623, 1.512, 6.444], [4.625, 8.16, 10.498], [9.323, 7.994, 6.658], [3.376, 4.429, 9.468], [2.025, 3.406, 5.623], [4.542, 7.228, 9.169], [2.175, 1.933, 7.674], [1.385, 0.951, 11.138], [8.411, 1.142, 11.06], [0.515, 1.508, 9.848], [1.849, 2.152, 12.108], [5.944, 7.46, 8.35], [6.15, 8.318, 6.97], [4.952, 9.417, 12.753], [1.34, 8.752, 14.848], [9.815, 7.954, 9.735], [2.603, 0.443, 10.103], [8.635, 5.38, 8.086], [1.447, 2.0, 6.217], [6.743, 9.744, 10.594], [6.157, 2.264, 11.287], [8.258, 7.168, 11.928], [9.153, 4.321, 12.054], [1.764, 3.807, 12.011], [1.71, 0.561, 5.496], [4.246, 3.106, 9.754], [6.709, 7.607, 12.077], [3.375, 7.465, 6.454], [9.518, 6.581, 5.876], [7.442, 1.807, 12.234], [7.717, 8.217, 6.55], [4.267, 5.755, 9.814], [3.365, 7.484, 8.079], [2.111, 4.739, 6.6], [0.299, 8.691, 12.094], [8.258, 4.146, 9.061], [6.875, 0.624, 7.61], [3.033, 4.495, 7.895], [9.944, 7.774, 8.164], [8.298, 3.137, 12.743], [0.226, 4.205, 12.4], [5.924, 9.937, 7.063], [8.842, 2.826, 8.309], [9.448, 9.461, 10.19], [4.935, 7.755, 5.999], [0.576, 4.932, 7.098], [10.242, 9.147, 5.97], [0.613, 7.793, 10.737], [8.145, 10.39, 10.086], [5.79, 2.666, 9.756], [5.98, 1.523, 8.603], [8.624, 7.037, 10.348], [5.741, 8.859, 11.501], [9.012, 4.277, 10.461], [9.239, 8.333, 12.587], [1.67, 0.915, 8.826], [10.326, 1.927, 6.34], [8.086, 10.448, 8.456], [2.114, 4.336, 10.495], [5.765, 7.08, 14.942], [8.348, 1.112, 20.846], [1.678, 8.324, 19.435], [1.446, 4.652, 24.5], [10.303, 6.409, 16.749], [8.451, 6.097, 22.969], [9.693, 6.905, 18.527], [3.459, 0.856, 18.746], [10.402, 7.644, 20.287], [1.366, 6.289, 20.928], [1.421, 1.154, 20.863], [6.694, 2.262, 22.494], [10.434, 2.699, 20.284], [1.439, 2.209, 24.437], [1.475, 2.746, 16.685], [3.194, 3.505, 24.076], [8.598, 3.699, 20.574], [6.696, 3.512, 24.08], [8.84, 5.061, 16.629], [4.949, 9.903, 24.496], [3.263, 1.958, 20.397], [10.192, 7.504, 22.478], [3.086, 7.261, 20.334], [9.95, 1.607, 18.749], [5.153, 9.884, 16.865], [8.486, 0.087, 18.944], [5.213, 10.342, 18.787], [6.699, 10.232, 22.683], [8.452, 9.909, 24.494], [6.824, 2.442, 20.374], [3.199, 4.976, 22.684], [3.271, 5.882, 18.931], [6.513, 7.552, 20.303], [10.195, 10.231, 22.672], [6.547, 6.33, 18.723], [3.194, 2.254, 22.488], [1.927, 3.387, 19.819], [4.949, 0.846, 22.974], [10.199, 8.758, 24.062], [1.446, 0.843, 22.961], [10.187, 2.258, 22.482], [7.015, 9.205, 19.359], [8.742, 10.467, 16.988], [9.812, 9.414, 19.823], [8.447, 2.216, 24.446], [4.949, 6.094, 22.973], [6.897, 3.846, 18.774], [3.2, 8.757, 24.066], [6.709, 7.51, 22.487], [3.202, 7.503, 22.484], [3.201, 10.228, 22.676], [4.943, 4.655, 24.504], [4.873, 3.399, 20.428], [8.41, 6.516, 20.7], [1.448, 7.461, 24.432], [5.07, 0.905, 20.847], [5.068, 4.792, 19.069], [8.488, 5.094, 19.069], [8.458, 7.466, 24.444], [6.698, 4.982, 22.69], [2.837, 8.265, 15.205], [8.446, 0.85, 22.968], [1.448, 6.089, 22.965], [2.066, 4.172, 17.946], [4.942, 2.212, 24.45], [4.042, 3.907, 17.62], [4.954, 7.462, 24.442], [8.448, 4.66, 24.501], [10.197, 4.976, 22.68], [4.988, 6.222, 20.858], [6.704, 8.759, 24.072], [10.194, 3.506, 24.072], [1.45, 9.903, 24.487], [1.232, 10.372, 17.902], [3.943, 6.824, 13.202], [7.094, 0.952, 13.517], [1.576, 5.698, 16.714], [1.307, 10.336, 15.073], [2.765, 4.418, 13.098], [7.368, 9.371, 15.056], [7.262, 5.953, 15.64], [6.709, 1.234, 18.742], [10.339, 4.294, 18.746], [9.425, 2.385, 16.263], [4.61, 8.519, 19.653], [2.198, 3.564, 14.93], [3.897, 0.348, 14.671], [4.324, 7.36, 16.926]]}, "structure_after_r2SCAN": {"cell_angstrom": [10.5, 10.5, 30.0], "elements": "Si O Si O O O O O O Si O O O O Si Si O Si O Si O O O O Si O Si Si O O Si O O Si Si Si O O O Si O Si O O O Si Si Si Si O O O O O O O O O O O Si Si O O Si O O Si O O O O O O O Hf Hf O O Hf O O O Hf O O Hf O Hf O O Hf O Hf O O Hf Hf O O Hf O O Hf O O O O Hf Hf Hf O O O O O Hf O Hf O O O O O O O O Hf Hf O O O Hf Hf Hf O O O O O O Hf Hf O Ba Ba O O O O Ba Ag O O Ba O Ag Ba Ba", "tags": "000101000011010100011110011110011111011001010010000110010001110111100011112121111121212121212111112212112121222211122122222112111221221212221222111111111111111", "positions_angstrom": [[9.522, 5.212, 6.718], [1.116, 10.161, 7.929], [8.882, 2.516, 6.711], [0.777, 10.197, 11.995], [2.77, 6.05, 5.886], [8.547, 5.661, 12.619], [8.828, 3.955, 5.934], [6.67, 3.954, 9.284], [2.35, 8.626, 6.004], [1.227, 9.735, 6.339], [1.622, 8.01, 13.1], [0.538, 7.479, 15.417], [7.623, 1.512, 6.444], [4.694, 8.128, 10.512], [9.323, 7.994, 6.658], [3.374, 4.416, 9.463], [2.025, 3.406, 5.623], [4.542, 7.228, 9.169], [2.175, 1.933, 7.674], [1.388, 0.913, 11.137], [8.45, 1.141, 11.013], [0.492, 1.44, 9.845], [1.766, 2.155, 12.079], [5.944, 7.46, 8.35], [6.15, 8.318, 6.97], [5.064, 9.29, 12.814], [1.699, 8.416, 14.731], [9.886, 7.949, 9.733], [2.622, 0.462, 10.092], [8.635, 5.38, 8.086], [1.447, 2.0, 6.217], [6.702, 9.811, 10.552], [6.201, 2.262, 11.291], [8.416, 7.106, 11.918], [9.177, 4.265, 12.049], [1.764, 3.805, 11.942], [1.71, 0.561, 5.496], [4.262, 3.112, 9.773], [6.907, 7.672, 12.001], [3.375, 7.465, 6.454], [9.518, 6.581, 5.876], [7.489, 1.747, 12.224], [7.717, 8.217, 6.55], [4.252, 5.753, 9.81], [3.365, 7.484, 8.079], [2.111, 4.739, 6.6], [0.541, 8.583, 12.064], [8.258, 4.146, 9.061], [6.875, 0.624, 7.61], [3.033, 4.495, 7.895], [9.944, 7.774, 8.164], [8.359, 3.063, 12.739], [0.258, 4.252, 12.396], [5.924, 9.937, 7.063], [8.842, 2.826, 8.309], [9.389, 9.393, 10.226], [4.935, 7.755, 5.999], [0.576, 4.932, 7.098], [10.242, 9.147, 5.97], [0.764, 7.848, 10.606], [8.144, 10.378, 10.078], [5.804, 2.658, 9.77], [5.98, 1.523, 8.603], [8.813, 6.918, 10.36], [5.818, 8.858, 11.503], [9.024, 4.219, 10.457], [9.514, 8.15, 12.6], [1.67, 0.915, 8.826], [10.326, 1.927, 6.34], [8.086, 10.448, 8.456], [2.054, 4.295, 10.401], [6.28, 6.611, 14.756], [9.061, 0.416, 20.567], [2.38, 7.593, 19.224], [2.141, 3.924, 24.222], [10.872, 5.789, 16.424], [9.147, 5.369, 22.692], [10.41, 6.181, 18.253], [4.15, 0.186, 18.478], [11.08, 6.913, 20.033], [2.053, 5.54, 20.651], [2.114, 0.443, 20.566], [7.39, 1.533, 22.216], [11.113, 1.98, 20.0], [2.135, 1.48, 24.16], [2.317, 2.118, 16.37], [3.89, 2.776, 23.799], [9.292, 2.996, 20.278], [7.391, 2.783, 23.803], [9.411, 4.443, 16.404], [5.644, 9.174, 24.219], [3.953, 1.29, 20.125], [10.888, 6.776, 22.201], [3.779, 6.505, 20.092], [10.644, 0.876, 18.467], [5.746, 9.247, 16.697], [9.151, -0.622, 18.684], [5.891, 9.644, 18.637], [7.394, 9.503, 22.406], [9.147, 9.181, 24.217], [7.537, 1.768, 20.107], [3.894, 4.247, 22.407], [3.948, 5.172, 18.637], [7.21, 6.814, 20.023], [10.891, 9.502, 22.395], [7.228, 5.637, 18.421], [3.889, 1.526, 22.211], [2.612, 2.69, 19.528], [5.645, 0.117, 22.697], [10.894, 8.03, 23.785], [2.142, 0.114, 22.684], [10.883, 1.53, 22.205], [7.691, 8.502, 19.138], [9.302, 9.79, 16.73], [10.499, 8.678, 19.529], [9.143, 1.488, 24.168], [5.645, 5.365, 22.696], [7.588, 3.137, 18.484], [3.896, 8.028, 23.789], [7.405, 6.781, 22.21], [3.898, 6.774, 22.206], [3.896, 9.499, 22.398], [5.638, 3.926, 24.227], [5.571, 2.687, 20.114], [9.105, 5.8, 20.409], [2.144, 6.733, 24.154], [5.731, 0.179, 20.583], [5.776, 4.081, 18.743], [9.186, 4.378, 18.739], [9.154, 6.737, 24.167], [7.394, 4.254, 22.413], [3.201, 7.992, 15.144], [9.142, 0.121, 22.69], [2.144, 5.36, 22.688], [2.735, 3.562, 17.689], [5.637, 1.483, 24.173], [4.723, 3.242, 17.301], [5.65, 6.734, 24.165], [9.144, 3.931, 24.224], [10.893, 4.247, 22.403], [5.684, 5.483, 20.571], [7.4, 8.031, 23.795], [10.89, 2.777, 23.795], [2.145, 9.174, 24.21], [1.93, 9.628, 17.857], [4.334, 6.596, 13.108], [7.18, 0.807, 13.448], [2.167, 5.103, 16.453], [1.516, 9.975, 15.037], [2.878, 4.403, 12.914], [7.675, 8.962, 14.929], [7.785, 5.426, 15.472], [7.385, 0.535, 18.514], [11.03, 3.545, 18.442], [10.292, 1.542, 15.931], [5.282, 7.792, 19.402], [2.739, 3.263, 14.668], [4.252, 0.171, 14.972], [4.784, 6.8, 16.7]]}, "run_times": ["melt and quench of 2 cells with the learned potential PET-MAD, 64 runs (159 atoms): 2,078 to 5,082 s each on 4 vCPUs (AMD EPYC, Intel Xeon).", "r²SCAN relaxation, 126 runs (159 atoms): 127 to 819 s each on 16 vCPUs (AMD EPYC, Intel Xeon).", "HSE06 single point, 4 runs (159 atoms): 568 to 1,014 s each on 16 vCPUs (AMD EPYC, Intel Xeon)."]}